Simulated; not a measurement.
{"formula": "Cs3As", "space_group": "P6_3cm", "property": "relaxed structure and ground state", "method": {"name": "PBE0", "program": "dft", "in_general": "The crystal is relaxed with density functional theory in a plane-wave PAW code, using PBE0, a hybrid functional with a quarter of exact exchange, with spin. DFT starts from a learned potential's guess (PET-MAD or PET-OMat) where that lies near the starting structure, and from the starting structure too where the guess goes far. A few collinear magnetic orders are tried wherever a moment survives, and the relaxation keeps the starting symmetry unless such an order lowers it. All this is at 0 K, for perfectly ordered crystals, without zero-point energy, spin–orbit coupling, a Hubbard U or long-range dispersion forces. Here r²SCAN relaxes each crystal first and searches its magnetic orders. PBE0 then relaxes it again on a coarser k-mesh, and its energy is corrected to the usual mesh by the change that r²SCAN shows between the two. In HSE06, where we tested it, that leaves an error of about 2 meV per atom in an insulator, and up to 20 in a metal. Where both functionals give a crystal no moments and a gap of over 0.15 eV, and r²SCAN shows that the coarser mesh displaces its structure, that is corrected in the same way.", "caveats": ["PBE0 is meant for wide gaps. In our tests, those that it put under 5 eV were 0.5 eV too wide on average, though ZnO's and AgCl's were a little too narrow."]}, "structure": {"cell": {"a": 10.941, "c": 11.283}, "sites": [["Cs", "2a", 0, 0, 0], ["Cs", "4b", "1/3", "2/3", 0.1157], ["Cs", "6c", 0.2904, 0, 0.2381], ["Cs", "6c", 0.3705, 0, 0.9051], ["As", "6c", 0.3278, 0, 0.5717]], "relaxed_in": "PBE0", "starting_structure": "a measured one from the Crystallography Open Database", "before_relaxation": {"space_group": "P6_3cm", "cell": {"a": 10.783, "c": 11.147}, "sites": [["Cs", "2a", 0, 0, 0], ["Cs", "4b", "1/3", "2/3", 0.1258], ["Cs", "6c", 0.2957, 0, 0.2427], ["Cs", "6c", 0.3669, 0, 0.9112], ["As", "6c", 0.3284, 0, 0.5773]]}}, "values": {"volume_Å3_per_atom": 48.73, "density_g_per_cm3": 4.03, "formation_energy_eV_per_atom": -0.311, "band_gap_eV": 1.04, "least_direct_gap_eV": 1.12, "magnetic_order": "none"}, "measured": ["Measured at an unlisted temperature: a = 10.783 Å and c = 11.147 Å (Hirt and Deiseroth, Zeitschrift für Kristallographie - New Crystal Structures 218, 6, 2003; COD 8100296). The relaxed volume is 4.2% larger. In the measured cell, the relaxed fractional coordinates put every atom within 0.07 Å of its measured place."], "notes_on_the_results": {"notes": ["Relaxed Cs₃As: space group P6_3cm, 24 atoms in the primitive cell, 48.73 Å³ per atom, 4.03 g/cm³", "Neighbours: Cs1 has 3 As at 3.68 Å [CsAs₃, with angles of 115°]. Cs2 has 3 As at 3.71 Å [CsAs₃, with angles of 118°]. Cs3 has 3 As (1 at 3.79 and 2 at 3.88 Å) and 1 Cs at 3.86 Å [CsAs₃, with angles of 106 and 121°; 1 more As at 4.58 Å]. Cs4 has 4 As (1 at 3.79, 1 at 3.80 and 2 at 4.28 Å) and 7 Cs at 3.86 to 4.20 Å [CsAs₄ tetrahedron, uneven bonds, angles 93 to 127°]. As has 10 Cs at 3.68 to 4.28 Å.", "Formation energy: −0.311 eV per atom, from bcc Cs (space group Im-3m) and grey As (space group R-3m).", "Magnetism: no moments.", "r²SCAN had relaxed the crystal to 47.81 Å³ per atom.", "Band gap (PBE0): 1.04 eV, indirect, from M to Γ. The least direct gap is 1.12 eV, at Γ. On this structure r²SCAN's gap is 0.24 eV, and its least direct gap is 0.28 eV. PBE0 is meant for wide gaps. In our tests, those that it put under 5 eV were 0.5 eV too wide on average, though ZnO's and AgCl's were a little too narrow."]}, "run_times": {"this_calculation": ["r²SCAN single point, 3 runs (24 atoms): from 24 s (2×2×2 k-mesh) to 3.7 min (18 k-points, spin-polarised) on 4 vCPUs, summing to 4.5 min.", "r²SCAN single point, 2 runs (24 atoms): 36 s (3×3×3 k-mesh, spin-polarised, light settings) and 44 s (4×4×4 k-mesh) on 16 vCPUs (Intel Xeon).", "r²SCAN relaxation, 2 runs (24 atoms): 53 s (3×3×3 k-mesh, 6 steps) and 58 s (4×4×4 k-mesh, 2 steps) on 16 vCPUs (Intel Xeon).", "PBE0 relaxation (24 atoms, 2×2×2 k-mesh, 5 steps): 2.7 min on 32 vCPUs (Intel Xeon).", "r²SCAN single point with band energies, 2 runs (24 atoms, 3×3×3 k-mesh): 55 s (bands at 39 k-points) and 68 s (bands at 28 k-points) on 16 vCPUs (Intel Xeon).", "PBE0 single point (24 atoms, 2×2×2 k-mesh): 16 s on 32 vCPUs (AMD EPYC).", "PBE0 single point with band energies (24 atoms, 2×2×2 k-mesh, bands at 1 k-point): 25 s on 32 vCPUs (AMD EPYC).", "Together these used 3.5 vCPU-hours."]}}